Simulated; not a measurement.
{"formula": "Y2RuPd", "space_group": "Fm-3m", "property": "orbital make-up of the electronic states", "method": {"name": "r²SCAN, with Löwdin's projections of the states", "program": "our DFT code", "known_error": "In our tests on 61 crystals, our DFT code and VASP agreed within 0.05 eV on a centre and 1 point on a share nine times in ten, but another choice of orbitals often changes a share by 10 to 60% of itself, and typically moves a centre by 0.1 eV, or by 0.3 for an early metal's d and 0.7 for a metal's p."}, "notes": ["Our DFT code projects the states on free atoms' orbitals, made orthogonal by Löwdin's method, and our own script averages over energy, so counts and shares are approximate.", "A shell's centre is the mean energy of the middle 80% of its filled states, over all its element's atoms, and its marks are the means around their 10% and 90% points. Its count includes its share of the bonds, so a formally empty shell has one too.", "Energies are from the Fermi level, and states are counted down to −12 eV, or −17 for Y 4d. A shell may have gaps between its marks, so its centre is a mean and needn't be a level. Weight in a distant band can pull a mark far out, and the centre too.", "Densities of states are of both spins, and are converged to about 5%, except beside narrow peaks and in dips. Those at the Fermi level are averaged over about 0.1 eV, so beside a steep edge they take in its tail.", "The rest of the states lies in shells that aren't named, such as most elements' outer s, or in no orbital, as between the atoms. Most metals' empty p shells aren't projected on, so their neighbours' counts and shares take in part of that weight.", "The d shell of Y is wide enough to take in part of the neighbours' states, so its weight in the filled states and at the Fermi level can be too high."], "values": {"filled_shells": {"Y 4d": {"electrons_per_atom": 2.0, "centre_eV": -2.15, "lower_mark_eV": -3.8, "upper_mark_eV": -0.5}, "Ru 4d": {"electrons_per_atom": 7.6, "centre_eV": -1.51, "lower_mark_eV": -2.8, "upper_mark_eV": -0.9}, "Pd 4d": {"electrons_per_atom": 9.3, "centre_eV": -3.4, "lower_mark_eV": -3.8, "upper_mark_eV": -2.2}}, "states_at_the_fermi_level_per_eV_per_atom": 0.4, "mean_states_per_eV_per_atom_in_ranges_from_the_fermi_level": {"−1.5 to 0 eV": 1.25, "−0.3 to 0 eV": 0.49, "0 to 0.3 eV": 0.31, "0 to 1.5 eV": 0.54}, "shares_at_the_fermi_level_percent": {"Y 4d": 42, "Ru 4d": 24, "Pd 4d": 15, "the rest": 19}, "states_at_the_fermi_level_per_eV_per_atom_of_its_element": {"Y 4d": 0.34, "Ru 4d": 0.39, "Pd 4d": 0.25}}, "structure": {"cell": {"a": 6.88}, "sites": [["Y", "8c", 0.25, 0.25, 0.25], ["Ru", "4a", 0, 0, 0], ["Pd", "4b", 0.5, 0.5, 0.5]], "relaxed_in": "r²SCAN", "starting_structure": "a calculated one from the Open Quantum Materials Database"}, "ground_state": {"method": "r²SCAN", "program": "our DFT code", "energy_above_hull_meV_per_atom": 42, "magnetic_order": "none"}, "notes_on_the_results": {"notes": ["Within 1.5 eV of the Fermi level the density of states, per eV and atom and averaged over about 0.1 eV, is highest (4.02) at −1.40 eV. It stays above half of that from −1.63 to −1.23 eV, which reaches beyond those 1.5 eV. Within 1.5 eV of the Fermi level it is lowest (0.30) at +0.15 eV.", "The remaining notes are on the crystal's structure and ground state.", "The crystal lies 42 meV per atom above another structure of this formula, one from OQMD in space group P4/mmm."]}, "run_times": {"this_property": ["Our DFT code, r²SCAN single point with density of states (4 atoms, 9×9×9 k-mesh, 17×17×17 k-mesh for the density of states): 9 s on 4 vCPUs (AMD EPYC)."]}}